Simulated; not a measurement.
{"formula": "Li7NbO6", "space_group": "R3", "property": "electric field gradients and quadrupole couplings", "method": {"name": "r²SCAN", "program": "dft", "known_error": "In our tests on 74 crystals, 83 quadrupole couplings of various elements lay typically 10% from the measured ones, and within 25% four times in five, though small ones can be far off."}, "notes": ["The gradients are for atoms at rest. Vzz is the tensor's principal value of largest size. A coupling is the size of eQVzz/h, for the isotope's tabulated quadrupole moment Q (Stone, IAEA, INDC(NDS)-0833, 2021). A site's number counts its element's sites in the structure's order.", "The remaining notes are on the crystal's structure and ground state.", "In a wide-gap oxide of Ti, V, Nb, Ta, Mo or W, the gap in r²SCAN is typically 0 to 15% below the measured edge of absorption, by our tests."], "structure": {"cell": {"a": 5.516, "c": 14.576}, "sites": [["Li", "3a", 0, 0, 0], ["Li", "9b", 0.0065, 0.3886, 0.4619], ["Li", "9b", 0.0151, 0.7278, 0.5645], ["Nb", "3a", 0, 0, 0.3477], ["O", "9b", 0.0486, 0.6771, 0.095], ["O", "9b", 0.0549, 0.3531, 0.932]], "relaxed_in": "r²SCAN", "starting_structure": "a calculated one from the Materials Project"}, "values": {"sites": {"Li1": {"Vzz_1e21_V_per_m2": 0.103, "asymmetry": 0.0, "isotope": "7Li", "quadrupole_coupling_size_MHz": 0.1, "highest_NQR_line_MHz": 0.05}, "Li2": {"Vzz_1e21_V_per_m2": -0.158, "asymmetry": 0.71, "isotope": "7Li", "quadrupole_coupling_size_MHz": 0.153, "highest_NQR_line_MHz": 0.083}, "Li3": {"Vzz_1e21_V_per_m2": -0.174, "asymmetry": 0.19, "isotope": "7Li", "quadrupole_coupling_size_MHz": 0.168, "highest_NQR_line_MHz": 0.085}, "Nb": {"Vzz_1e21_V_per_m2": -2.54, "asymmetry": 0.0, "Vzz_axis": "along c", "isotope": "93Nb", "quadrupole_coupling_size_MHz": 19.7, "highest_NQR_line_MHz": 3.28}, "O1": {"Vzz_1e21_V_per_m2": 0.95, "asymmetry": 0.66, "isotope": "17O", "quadrupole_coupling_size_MHz": 0.59, "highest_NQR_line_MHz": 0.165}, "O2": {"Vzz_1e21_V_per_m2": -1.33, "asymmetry": 0.54, "isotope": "17O", "quadrupole_coupling_size_MHz": 0.825, "highest_NQR_line_MHz": 0.235}}}, "ground_state": {"method": "r²SCAN", "program": "dft", "energy_above_hull_meV_per_atom": 39, "magnetic_order": "none"}, "notes_on_the_results": {"notes": ["By Löwdin's projections, Nb's d orbitals hold 3.15 electrons, and dxy + dx²−y² − (dxz + dyz)/2 − dz² is −0.01, with z along the axis of Vzz. These counts move charge from anions to cations, so they compare only between sites with like neighbours, and to about 0.03 electron. A positive imbalance makes Vzz more positive, but uneven p orbitals, which aren't counted, often outweigh it."]}, "run_times": {"this_property": ["r²SCAN single point with electric field gradients (14 atoms, 7×7×7 k-mesh): 14 s on 4 vCPUs (AMD EPYC).", "r²SCAN single point (14 atoms, 7×7×7 k-mesh): 12 s on 4 vCPUs (AMD EPYC).", "Together these used 1.7 vCPU-minutes."]}}